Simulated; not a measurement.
{"formula": "CsAgMgTe2", "space_group": "I-4m2", "property": "relaxed structure and formation energy", "method": {"name": "r²SCAN+rVV10", "program": "dft"}, "notes": ["A learned potential took the relaxation's first steps, and DFT finished it. No distortion of lower symmetry was looked for, except any that an order of spins or orbitals brings, so the crystal may be unstable against one.", "The values with spin–orbit coupling rest on a further run, with no atom moved. All the others leave it out.", "The hull is built from a list of measured and predicted phases of these elements, in the same method. Most of those were relaxed by a learned potential and then loosely by DFT, which in a few left the potential's cell as it was.", "In our tests the cohesive energies of 22 transition metals missed by 0.4 eV per atom on average, and a compound carries its elements' errors in proportion.", "The formation energy is relative to bcc Cs, fcc Ag, hcp Mg and trigonal Te.", "Our list of phases has no other structure of this formula, so none was compared.", "r²SCAN+rVV10 puts Cu's and Ag's filled d levels too high, so such a compound's gap is typically 0.6 to 1.1 eV too narrow, and can close.", "With spin–orbit coupling a gap in r²SCAN+rVV10 is usually too narrow, so it needn't be nearer the real one than the gap without."], "values": {"formation_energy_eV_per_atom": -0.945, "energy_above_hull_meV_per_atom": 0, "cohesive_energy_eV_per_atom": 3.1, "band_gap_eV": 2.24, "gap_is_direct": true, "least_direct_gap_eV": 2.24, "density_g_per_cm3": 5.26, "volume_Å3_per_atom": 32.88, "magnetic_order": "none", "formation_energy_with_spin_orbit_eV_per_atom": -0.938, "band_gap_with_spin_orbit_eV": 2.04, "least_direct_gap_with_spin_orbit_eV": 2.04, "dimensions_of_bonding": 3, "is_polar": false, "nearest_neighbours_Å": {"Ag–Te": 2.85, "Mg–Te": 2.85, "Cs–Te": 3.93}, "neighbours": {"Cs": "8 Te at 3.93 Å [CsTe₈ cube]", "Ag": "4 Te at 2.85 Å and 4 Mg at 3.23 Å [AgTe₄ tetrahedron]", "Mg": "4 Te at 2.85 Å and 4 Ag at 3.23 Å [MgTe₄ tetrahedron]", "Te": "2 Ag at 2.85 Å, 2 Mg at 2.85 Å and 4 Cs at 3.93 Å"}, "lowest_mixture_of_other_formulas": [{"formula": "Cs2Mg3Te4", "space_group": "Ibam", "share_of_atoms": 0.6, "formation_energy_eV_per_atom": -1.228, "structure_is_from": "OQMD"}, {"formula": "CsAg3Te2", "space_group": "C2/m", "share_of_atoms": 0.4, "formation_energy_eV_per_atom": -0.478, "structure_is_from": "the Materials Project"}], "energy_above_that_mixture_meV_per_atom": -17}, "structure": {"cell": {"a": 4.568, "c": 15.754}, "sites": [["Cs", "2a", 0, 0, 0], ["Ag", "2c", 0, 0.5, 0.25], ["Mg", "2d", 0, 0.5, 0.75], ["Te", "4e", 0, 0, 0.3583]], "relaxed_in": "r²SCAN+rVV10", "before_relaxation": {"source": "a guess, made by putting other elements into another crystal's structure, and relaxing or resizing it with learned potentials", "space_group": "I-4m2", "cell": {"a": 4.616, "c": 15.773}, "sites": [["Cs", "2a", 0, 0, 0], ["Ag", "2c", 0, 0.5, 0.25], ["Mg", "2d", 0, 0.5, 0.75], ["Te", "4e", 0, 0, 0.357]]}}, "notes_on_the_results": {"notes": ["Through its 4 Te, Ag shares edges with 4 Mg, and corners with 4 Ag (Ag–Te–Ag 106°). Through its 4 Te, Mg shares edges with 4 Ag, and corners with 4 Mg (Mg–Te–Mg 106°). That count leaves out Cs.", "The relaxed crystal is itself among the listed phases, one built by analogy with a form of CsLiMgTe₂.", "No moments survive from a start with parallel spins.", "The band gap is direct, at Γ."], "on_the_method": {"known_error": "On compounds with a large volume per atom in our tests, it missed measured formation enthalpies by 0.06 eV per atom and volumes by 1.7% on average. Its competing phases and elements may have used any of our builds. Put on one zero, their energies agreed within 0.13 meV per atom in nine of ten, but about one magnetic run in fifty ended in another state."}}, "run_times": {"relaxation_and_ground_state": ["The learned potential PET-MAD, first guess at the structure, which DFT may not use (5 atoms): 10 s on 4 vCPUs (AMD EPYC).", "r²SCAN+rVV10 single point, 3 runs (5 atoms): from 6 s (36 k-points) to 8 s (243 k-points) on 4 vCPUs (Intel Xeon), summing to 22 s.", "r²SCAN+rVV10 relaxation (5 atoms, 75 k-points, 6 steps): 13 s on 4 vCPUs (Intel Xeon).", "r²SCAN+rVV10 single point with band energies, 4 runs (5 atoms, 75 k-points): from 6 s (bands at 6 k-points) to 10 s (bands at 54 k-points) on 4 vCPUs (Intel Xeon), summing to 29 s.", "r²SCAN+rVV10+SOC single point with band energies (5 atoms, 36 k-points, bands at 8 k-points): 14 s on 4 vCPUs (Intel Xeon).", "r²SCAN+rVV10+SOC single point with band energies (5 atoms, 36 k-points, with a search for the band edges over many further k-points): 9 s on 16 vCPUs (Intel Xeon).", "Together these used 8.3 vCPU-minutes."]}}